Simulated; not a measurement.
{"property": "adsorption energy", "adsorbate": "Hacac", "adsorbate_name": "acetylacetone (enol)", "adsorbate_formula": "C5H8O2", "surface": "bare rutile GeO₂(110)", "series": ["Adsorption of Hacac on the bare (110) faces of rutile oxides, changing the metal"], "definition": "The energy of the slab with one adsorbate, less those of the relaxed clean slab and the free adsorbate, so that a negative one means binding. It has no zero-point, thermal or spin–orbit term.", "method": "Plane-wave PAW DFT, with a dipole correction and Gaussian smearing of 0.01 eV, extrapolated to none. r²SCAN+rVV10 relaxed the slabs at a cutoff of 570 eV with the Γ point. rev-vdW-DF2, RPBE-D3, HSE06-D3 and ωB97M-V are self-consistent single points on those structures, at 510 eV (570 for ωB97M-V). D3 is the dftd3 library's, with zero damping for RPBE and Becke–Johnson damping for HSE06. The free adsorbate is in a box, at Γ, relaxed from a conformer that the learned potential OrbMol chose. The DFT code's cutoffs are the middle of a smooth edge, and its single points have its search for lower electronic states. The slab's runs have no spin, and that with the adsorbate was tested for a magnetic state.", "slab": "The slab was cut from the bulk crystal, with 4 trilayers, of which the lowest 2 are held. Its back is bare and relaxed. Its cell has 96 O and 48 Ge, and one adsorbate on one side, which is 0.93 per nm².", "search": "The learned potential PET-MAD with D3 and another learned potential proposed poses from 240 starts and 48 further moves. DFT took a few steps in 12 trials, and went on to relax 3. The search was for the whole molecule, and didn't look for its reactions, whose products may lie much lower. Starts were put in contact, so a barrier may lie between the gas and a structure here.", "known_errors": "Against 25 measured energies of small molecules on bare MgO, TiO₂ and ZnO, r²SCAN+rVV10 passed our check. It missed them by 0.12 eV on average (20% of their mean), always binding too strongly, and changes between like cases by 0.08 eV (23%). The other methods' errors in the energies were 9% in rev-vdW-DF2, 17% in RPBE-D3, 24% in HSE06-D3 and 19% in ωB97M-V. In 76 adsorptions of molecules on silicon and, less often, its oxide and nitride, mostly weak ones, the mean differences from our values corrected to CCSD(T) were 8% (0.05 eV) for r²SCAN+rVV10, 10% for rev-vdW-DF2, 12% for ωB97M-V, 15% for RPBE-D3 and 17% for HSE06-D3. In 70 random cases, two searches that were at least as thorough as this one differed by over 0.05 eV in five (by up to 1.2 eV, or about 50%), and in a sixth only one of them found a minimum with the molecule whole. So a lower structure is missed in a few per cent or more. In 25 cases, 1.3 to 2 times the area moved the energy by 0.02 eV on average (1%), and 0.19 at most. In 27 cases on nine crystalline faces, a slab half as thick again moved it by 0.01 eV on average (1%) and 0.08 at most, but on rutile TiO₂(110) the thickness moved it by up to 0.3 eV (12%).", "notes": ["Binding on this face changes with the number of layers. On the bare slab, split water is bound about 0.1 eV (7%) more weakly than with five or six."], "adsorption_energy_eV": {"r²SCAN+rVV10": -1.88, "rev-vdW-DF2": -1.48, "RPBE-D3": -1.2, "HSE06-D3": -1.75, "ωB97M-V": -2.02}, "agreement": "The 5 functionals agree on the sign. They span 0.82 eV, or 44% of r²SCAN+rVV10's value.", "lower_product_from_another_start": {"about": "So in r²SCAN+rVV10 the whole adsorbate is at best metastable. The barrier to this wasn't calculated and may be high, and other products may lie lower.", "binding": "It is split into C5H7O2 (bonded to the surface's Ge) and H (bonded to the surface's O). Within the adsorbate 1 O–H bond opened.", "energy_from_the_same_zero_eV": {"r²SCAN+rVV10": -2.64, "rev-vdW-DF2": -2.07, "RPBE-D3": -1.75, "HSE06-D3": -2.55, "ωB97M-V": -2.83}}, "log10_of_the_desorption_rate_per_s": {"about": "Only an estimate, which takes the binding energy for the barrier. Its prefactor of 1e16 per second is assumed, and could be off by two or three powers of ten. Each 0.1 eV of error in the energy is about another, and r²SCAN+rVV10 mostly binds too strongly, so the true rate is probably higher, and may lie outside the range. A reaction may come first.", "150 °C": {"r²SCAN+rVV10": -6, "range_over_the_functionals": [-8, 2]}, "300 °C": {"r²SCAN+rVV10": -1, "range_over_the_functionals": [-2, 5]}}, "in_r²SCAN+rVV10": {"geometry": {"about": "A bond here is a distance within 0.4 Å of the sum of two covalent radii, or 0.3 Å with H.", "binding": "1 of its O is bonded to 1 Ge of the surface.", "bonds_to_the_surface": {"adsorbate O (which had bonds to 1 C) to surface Ge (which had bonds to 5 O)": {"ang": [2.0], "bond_index_ICOBI": [0.39]}}, "height_of_its_lowest_O_over_the_outermost_O_ang": 0.72, "its_most_changed_bonds_free_and_adsorbed_ang": {"C–O": [[1.254, 1.292], [1.312, 1.337]], "O–H": [[1.036, 0.999]], "C–C": [[1.501, 1.48], [1.426, 1.409], [1.486, 1.473], [1.376, 1.375]]}, "largest_move_in_the_slab_but_for_H_ang": {"Ge": 0.17}, "shortest_distance_to_its_periodic_images_ang": 5.39}, "parts_of_the_energy_eV": {"straining_the_slab": 0.49, "straining_the_adsorbate": 0.23, "between_its_periodic_images_without_the_slab": 0.0, "joining_the_two_in_those_shapes": -2.6}, "rVV10's_term_within_the_whole_eV": -0.59, "bader_charges_e": {"net_on_the_adsorbate's_atoms": 0.12, "at_its_closest_bonds_before_and_after": {"adsorbate O (which had bonds to 1 C)": [-1.2, -1.25], "surface Ge (which had bonds to 5 O)": [2.53, 2.59]}}, "dipole_of_the_free_adsorbate_debye": 3.12, "shift_of_the_vacuum_level_on_adsorption_eV": -1.77, "other_relaxed_structures": [{"binding": "1 of its C is bonded to 1 Ge of the surface; 1 of its C is bonded to 1 O of the surface; 1 of its O is bonded to 1 Ge of the surface. It donates 1 hydrogen bond.", "closest_bonds": ["adsorbate C (which had bonds to 2 C and 1 H) to surface Ge (which had bonds to 5 O), 2.01 Å", "adsorbate C (which had bonds to 2 C and 1 O) to surface O (which had bonds to 2 Ge), 1.49 Å"], "energy_from_the_same_zero_eV": -1.8}], "structure": {"about": "In Å, from the slab's nearest atom, with z along the outward normal.", "cell_ang": [[10.619, 0.0, 0.0], [3.333, 10.083, 0.0], [0.0, 0.0, 33.0]], "adsorbate": ["C 0.28 1.74 3.43", "C -0.55 0.63 2.92", "O -0.06 -0.13 2.00", "C -1.80 0.31 3.50", "C -2.56 -0.77 3.12", "C -3.89 -1.09 3.65", "O -2.07 -1.68 2.28", "H -0.21 2.28 4.24", "H 0.52 2.45 2.64", "H 1.23 1.32 3.78", "H -2.20 0.99 4.24", "H -4.27 -0.28 4.28", "H -4.60 -1.25 2.83", "H -3.83 -2.02 4.23", "H -1.11 -1.44 2.11"], "nearest_atoms_of_the_slab": ["Ge 0.00 0.00 0.00", "O -0.50 -1.81 0.04", "O 0.49 4.20 1.28", "Ge -2.35 -1.69 -0.15", "O -6.47 -0.84 1.29", "O 0.50 1.81 0.09", "O -4.15 0.83 1.28", "O -1.88 0.09 0.04", "O -1.80 2.49 1.27", "O 1.87 -0.09 0.07", "O -4.19 -1.60 0.12", "Ge -0.66 3.36 0.17", "O -2.84 -3.48 0.09", "O -0.52 -4.19 1.28", "Ge -5.32 0.00 0.19", "O 1.79 -2.50 1.28", "Ge 0.64 -3.36 0.19", "Ge 2.33 1.68 -0.20", "O 2.81 3.46 0.14", "Ge -4.67 -3.37 -0.19", "Ge 1.66 5.05 0.21", "Ge -2.99 1.66 0.18", "Ge 2.97 -1.67 0.21", "O -6.50 -3.27 0.14"]}}, "orbital_levels_from_the_vacuum_eV": {"about": "A thin slab's edges differ from a thick crystal's, and may be those of either face. An empty level within 1.2 eV of the vacuum is left out.", "r²SCAN+rVV10": {"clean_slab_over_the_whole_zone": {"highest_filled": -8.26, "lowest_empty": -5.97}, "free_adsorbate": {"highest_filled": -6.14, "lowest_empty": -2.11}, "with_the_adsorbate_on_the_mesh": {"highest_filled": -6.52, "lowest_empty": -4.16, "shares_of_those_on_the_adsorbate": [0.0, 0.01]}}, "HSE06": {"clean_slab_over_the_whole_zone": {"highest_filled": -9.12, "lowest_empty": -5.63}, "free_adsorbate": {"highest_filled": -6.67, "lowest_empty": -1.78}, "with_the_adsorbate_on_the_mesh": {"highest_filled": -7.28, "lowest_empty": -3.8, "shares_of_those_on_the_adsorbate": [0.71, 0.01]}}}, "runs_below": "They are those on the slab with its adsorbate, and any that ran out of memory. The references' had like inputs, and are left out with their warnings. The first steps were stopped after six on purpose, which the DFT code can call a failure.", "run_times": ["relaxations with a learned potential, and not DFT (159 atoms): 33 s on one shared H100.", "search for poses with the learned potential PET-MAD-S 1.6.0 and D3 (159 atoms): 1,698 s on 16 vCPUs (Intel Xeon).", "r²SCAN+rVV10 first steps from several poses in the DFT code, 4 runs (159 atoms): 357 to 978 s each on 8 vCPUs (AMD EPYC, Intel Xeon).", "r²SCAN+rVV10 relaxation, 3 runs (159 atoms): 205 to 326 s each on 8 vCPUs (AMD EPYC, Intel Xeon).", "r²SCAN+rVV10 single point, 3 runs (159 atoms): 256 to 381 s each on 8 vCPUs (AMD EPYC, Intel Xeon).", "rev-vdW-DF2 and RPBE single points, 2 runs (159 atoms): 105 to 106 s each on 8 vCPUs (Intel Xeon).", "HSE06 single point, 2 runs (159 atoms): 669 to 840 s each on 8 vCPUs (Intel Xeon).", "run in the DFT code that needed more memory, 2 runs: 752 to 811 s each on 8 vCPUs (AMD EPYC).", "ωB97M-V single point, 2 runs (159 atoms): 1,043 to 2,325 s each on 16 vCPUs (Intel Xeon)."]}